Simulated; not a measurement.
{"formula": "Rb3KZn2Sn2", "space_group": "Pm", "property": "Bader charges", "method": {"name": "r²SCAN, with Bader's analysis of the density", "program": "our DFT code", "known_error": "In our tests on over 100 crystals, our DFT code's and VASP's mean charges of an element differed by 0.01 e in the median, and by about 0.3 e at most, in perchlorates, where our DFT code's match a calculation with all the electrons."}, "notes": ["A Bader charge is not an oxidation state: in a salt it's usually smaller, and in an alloy it also counts how the atoms share the space.", "Our own script averages the atoms' charges, and gives any maximum of the density on a bond between two like atoms of a non-metal or metalloid to those atoms.", "The values leave out spin–orbit coupling."], "values": {"mean_charges_e": {"Rb": 0.7, "K": 0.74, "Zn": -0.27, "Sn": -1.15}, "mean_basin_volumes_Å3": {"Rb": 33.6, "K": 27.0, "Zn": 33.6, "Sn": 56.6}}, "structure": {"cell": {"a": 6.85, "b": 6.618, "c": 7.139, "beta": 107.69}, "sites": [["Rb", "1a", 0, 0, 0], ["Rb", "1a", 0.3434, 0, 0.6729], ["Rb", "1b", 0.0515, 0.5, 0.3518], ["K", "1b", 0.7143, 0.5, 0.6819], ["Zn", "2c", 0.5253, 0.2493, 0.181], ["Sn", "1a", 0.7619, 0, 0.4252], ["Sn", "1b", 0.2986, 0.5, 0.9299]], "relaxed_in": "r²SCAN", "starting_structure": "a calculated one from the Open Quantum Materials Database"}, "ground_state": {"method": "r²SCAN", "program": "our DFT code", "energy_above_hull_meV_per_atom": 2, "magnetic_order": "none"}, "notes_on_the_results": {"notes": ["The remaining notes are on the crystal's structure and ground state.", "At its size, the gap in r²SCAN is typically 20 to 40% too narrow, by our tests, and can be under half the real one."]}, "run_times": {"this_property": ["Our DFT code, r²SCAN single point with Bader charges (8 atoms, 150 k-points): 38 s on 4 vCPUs (Intel Xeon)."]}}